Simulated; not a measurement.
{"material": "A free film of monoclinic (P2₁/c) Hf0.5Zr0.5O2 with (111) faces, 4 layers of cations thick, at its crystal's own lattice, bare", "series": ["A free film of monoclinic (P2₁/c) Hf0.5Zr0.5O2 with (111) faces, at its crystal's own lattice, bare. What changes is the thickness.", "A free film of a compound in the phase monoclinic (P2₁/c) with (111) faces, 4 layers of cations thick, at its crystal's own lattice, bare. What changes is the compound.", "A free film of Hf0.5Zr0.5O2 with faces that come from the fluorite cube's {111}, 4 layers of cations thick, at its crystal's own lattice, bare. What changes is the phase and its face."], "method": "Plane-wave PAW DFT in VASP 6.6.1, with static nuclei and a 600 eV cutoff, on a neutral periodic film of Zr8Hf8O32 with 14 Å of vacuum and a dipole correction. It was cut from the crystal's r²SCAN+rVV10 structure (indexed on a cell of 5.107, 5.209 and 5.268 Å at 90.0°, 99.2° and 90.0°), with a face of 7.295 × 7.409 Å at 115.0°. Hf and Zr fill alternate planes, which cross the film. Energies are on a 1×2 k-mesh that is shifted off Γ. Levels are on a 2×2 one with Γ, which can miss a band's edge, and so are HSE06's energies, as differences from r²SCAN+rVV10's. One-shot HSE06 is HSE06's energy and levels on r²SCAN+rVV10's orbitals, without self-consistency. There is no vibrational energy, substrate or electrode. The learned potential PET-MAD, with an electrostatic term of ours, relaxed 554 arrangements of a face on 1 cut between the layers of cations, with the inside held, and then 10 whole films. It also relaxed 3 starts made from the forms that like films take at another thickness or strain, in a smaller cell or in a like compound, or from its own with Hf and Zr exchanged. With steps from PET-MAD, r²SCAN+rVV10 relaxed 1 structure. No larger cell was searched, and no other phase unless this film or a like one fell into it. Every atom was free, with no symmetry. The other functionals' values are single points on that structure and on its crystal's. By our own marks, a film keeps its phase if at most a twentieth of its middle layers' bonds break, as few are new, and as vectors they lie within 0.42 Å of the crystal's on average. A bond that moves by over 1.2 Å counts as broken.", "known_errors": ["r²SCAN+rVV10's bare surface energies, as means over Wulff shapes, against 17 measured on oxides, nearly all by calorimetry on powders: 28% off on average (our mark is 25%), and 7 are too large in size; the changes between them are 79% off (mark 50%), and 37 of 49 go the right way. This missed our marks. The measurements disagree too: monoclinic ZrO2 has 3.45 J/m² by its heat of solution (Radha et al., 2009), and 1.93 by that of adsorbing water (Drazin and Castro, 2015).", "r²SCAN+rVV10's shifts of the outer atoms, against 18 from diffraction on TiO2, Al2O3, MgO and ZnO: 64% off on average (our mark is 40%), and 12 are too large in size; 16 of 18 have the right sign. This missed our marks.", "The crystals' ionisation energies in HSE06, one-shot or self-consistent, against 9 from photoemission on oxides and GaN: 7% off on average (our mark is 10%), and 3 are too large in size; the changes between them are 71% off (mark 50%), and 24 of 27 go the right way. This missed our marks.", "A search with twice the effort, from another seed, found a lower form, by over 0.02 J/m², in 0 of 40 bare films that keep their phase. The largest gain was 0.00 J/m², or 0% of their mean surface energy.", "The records give the forms so found, but a film with no such start may have missed as much.", "In PBEsol, Quantum ESPRESSO's energies for each area differ from VASP's by 1.1% on average, in 82 of our bare films.", "On average over the 306 of our bare Hf0.5Zr0.5O2 films that had both, one-shot HSE06 differs from self-consistent HSE06 by 0.2% in the energy for each area, +0.05 eV (+0.6%) in the ionisation energy and +0.13 eV (+2.4%) in the gap."], "thickness_at_the_crystal's_density_nm": 1.13, "r²SCAN+rVV10_phase": "Of the 84 bonds that its middle has as cut, it has broken 0, and it has made 0 new. As vectors they lie 0.13 Å from the crystal's. The coordination there is 6.7. So it keeps its phase.", "energies": {"about": "The film's energy over that of its crystal, for the area of its two faces, so it's their mean.", "surface_energy_J_per_m2": {"r²SCAN+rVV10": 1.645, "r²SCAN": 1.413, "PBEsol": 1.344, "LDA": 1.586, "one-shot HSE06": 1.299, "HSE06": 1.296, "spread_as_percent_of_the_main_value": 21}, "the_compound's_usual_phase": "monoclinic (P2₁/c)", "the_film's_energy_over_that_phase's_crystal_meV_per_cation": {"r²SCAN+rVV10": 628.6, "r²SCAN": 540.0, "PBEsol": 513.7, "LDA": 606.2, "one-shot HSE06": 496.3, "HSE06": 495.3}}, "r²SCAN+rVV10_stress": {"about": "The film's stress beyond its crystal's, as the mean of its two faces. It's positive where a face would shrink, and x is along the cell's first axis.", "surface_stress_N_per_m": {"xx": 4.72, "yy": 2.1, "xy": -1.36}}, "levels_eV": {"the_top's_vacuum_over_the_bottom's": {"r²SCAN+rVV10": -0.01, "r²SCAN": -0.01, "PBEsol": 0.0, "LDA": -0.01, "HSE06": -0.02}, "about_the_edges": "Against the vacuum beside each face. The film's own edges are its last filled and first empty levels, wherever in the film they lie. The crystal's edges are those of the bulk, placed by the mean potential at the middle layers' cations, so they leave out surface states and confinement.", "the_film's_own_edges": {"r²SCAN+rVV10": {"top": {"ionisation_energy": 7.12, "electron_affinity": 2.77}, "bottom": {"ionisation_energy": 7.13, "electron_affinity": 2.78}, "gap": 4.35}, "one-shot HSE06": {"top": {"ionisation_energy": 7.87, "electron_affinity": 2.32}, "bottom": {"ionisation_energy": 7.88, "electron_affinity": 2.32}, "gap": 5.55}, "HSE06": {"top": {"ionisation_energy": 7.81, "electron_affinity": 2.37}, "bottom": {"ionisation_energy": 7.83, "electron_affinity": 2.39}, "gap": 5.45}}, "the_crystal's_edges": {"r²SCAN+rVV10": {"top": {"ionisation_energy": 7.29, "electron_affinity": 3.03}, "bottom": {"ionisation_energy": 7.3, "electron_affinity": 3.03}, "gap": 4.27}, "one-shot HSE06": {"top": {"ionisation_energy": 8.02, "electron_affinity": 2.58}, "bottom": {"ionisation_energy": 8.03, "electron_affinity": 2.59}, "gap": 5.45}, "HSE06": {"top": {"ionisation_energy": 7.98, "electron_affinity": 2.63}, "bottom": {"ionisation_energy": 8.0, "electron_affinity": 2.65}, "gap": 5.35}}}, "r²SCAN+rVV10_structure": {"about": "Coordinations are Hoppe's effective ones, with their weighted bond lengths. An anion's charge is Bader's, with its hydrogens'. A face's anions are those down to 1.2 Å under its outer layer of cations.", "space_group_within_0.05_A": "P1", "its_cut_leaves_two_like_faces": true, "the_crystal": {"coordination": 6.7, "bond_A": 2.134, "bader_charge_e": 2.66, "anions": ["4 O on 3 cations at 2.09 Å, -1.31 e", "4 O on 4 cations at 2.20 Å, -1.36 e"]}, "layers_of_cations_from_the_top": {"coordination": [5.6, 6.7, 6.7, 5.5], "bond_A": [2.109, 2.129, 2.13, 2.107], "bader_charge_e": [2.63, 2.66, 2.66, 2.63]}, "spacings_between_them_A": [2.821, 2.835, 2.822], "their_changes_from_the_crystal's_percent": [-0.1, 0.4, -0.1], "each_face's_anions_and_any_foreign_ones_inside": {"top": ["2 O on 2 cations at 2.00 Å, -1.26 e", "4 O on 3 cations at 2.15 Å, -1.33 e", "2 O on 4 cations at 2.21 Å, -1.35 e"], "bottom": ["2 O on 2 cations at 2.00 Å, -1.26 e", "4 O on 3 cations at 2.15 Å, -1.33 e", "2 O on 4 cations at 2.21 Å, -1.34 e"]}, "cell_A": [[7.295, 0.0, 0.0], [-3.13, 6.715, 0.0], [0.0, 0.0, 24.7]], "fractional_positions": {"O": "0.7025 0.9055 0.7164; 0.3405 0.0035 0.7063; 0.8924 0.6253 0.7024; 0.3204 0.5069 0.6957; 0.5450 0.3328 0.6518; 0.9474 0.2013 0.6488; 0.4827 0.8215 0.6315; 0.1194 0.9213 0.6255; 0.0752 0.5682 0.6032; 0.7121 0.6646 0.5960; 0.2609 0.2996 0.5858; 0.6669 0.1586 0.5792; 0.9004 0.9934 0.5367; 0.3045 0.8441 0.5293; 0.8481 0.4813 0.5200; 0.4992 0.5822 0.5108; 0.4319 0.2268 0.4904; 0.0770 0.3269 0.4817; 0.6227 0.9658 0.4701; 0.0263 0.8208 0.4640; 0.2595 0.6557 0.4220; 0.6660 0.5089 0.4142; 0.2140 0.1437 0.4056; 0.8588 0.2422 0.3969; 0.8104 0.8874 0.3754; 0.4438 0.9876 0.3701; 0.9821 0.6118 0.3503; 0.3806 0.4819 0.3496; 0.6081 0.3107 0.3054; 0.0340 0.1828 0.2966; 0.5854 0.8021 0.2952; 0.2343 0.9058 0.2836", "Hf": "0.6346 0.6500 0.6779; 0.1706 0.7116 0.6752; 0.9842 0.3020 0.5658; 0.5532 0.3741 0.5613; 0.3482 0.9666 0.4506; 0.9108 0.0348 0.4465; 0.6987 0.6116 0.3362; 0.2926 0.7219 0.3332", "Zr": "0.6368 0.0880 0.6695; 0.2277 0.1987 0.6655; 0.0166 0.7765 0.5542; 0.5779 0.8446 0.5501; 0.3729 0.4355 0.4398; 0.9414 0.5070 0.4353; 0.7580 0.0977 0.3242; 0.2930 0.1572 0.3216"}}, "run_times": ["a crystal's r²SCAN+rVV10 relaxation in VASP, with steps from PET-MAD, 5 runs (12 to 24 atoms): 246 to 776 s each on 16 vCPUs (AMD EPYC, Intel Xeon).", "a search of the faces with the learned potential PET-MAD, 2 runs (48 atoms): 226 to 851 s each on 16 vCPUs (AMD EPYC, Intel Xeon).", "a film's r²SCAN+rVV10 relaxation in VASP, with steps from PET-MAD (48 atoms): 488 s on 16 vCPUs (AMD EPYC).", "relaxations with the learned potential PET-MAD (48 atoms): 33 s on 8 vCPUs (AMD EPYC).", "a film's single points in VASP, in r²SCAN+rVV10, r²SCAN, PBEsol and the LDA, with Bader's charges by critic2 (48 atoms): 920 s on 16 vCPUs (AMD EPYC).", "a film's one-shot HSE06 single point in VASP, after one in r²SCAN+rVV10 (48 atoms): 892 s on 16 vCPUs (Intel Xeon).", "a film's HSE06 single point in VASP, after one in r²SCAN+rVV10 (48 atoms): 5,769 s on 32 vCPUs (AMD EPYC).", "a crystal's single points in VASP, in r²SCAN+rVV10, r²SCAN, PBEsol and the LDA, with Bader's charges by critic2 (12 atoms): 268 s on 8 vCPUs (AMD EPYC).", "a crystal's one-shot HSE06 single point in VASP, after one in r²SCAN+rVV10, 2 runs (12 atoms): 210 to 264 s each on 8 vCPUs (AMD EPYC).", "a crystal's HSE06 single point in VASP, after one in r²SCAN+rVV10, 2 runs (12 atoms): 929 to 1,086 s each on 32 vCPUs (AMD EPYC).", "a crystal's single points in VASP, in r²SCAN+rVV10, r²SCAN, PBEsol and the LDA, with Bader's charges by critic2 (12 atoms): 322 s on 16 vCPUs (AMD EPYC)."]}